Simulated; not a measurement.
{"material": "CuAl on GaN(10-10)", "family": "contacts to nitride semiconductors", "design": {"semiconductor": "GaN", "face": "(10-10)", "contact": "CuAl"}, "name": "CuAl on GaN(10-10)", "semiconductor": "GaN", "semiconductor_face": "(10-10)", "contact": "CuAl", "contact_structure": "relaxed from COD 9017528", "contact_space_group": "C2/m", "spin": "none, so any magnetic order is left out", "terminating_element": null, "segregated_element": null, "method": "Periodic cells of alternating semiconductor and contact, each with two interfaces and its own orientation of the contact, which takes the strain. The learned potential PET-MAD chose each cell's endings and arrangement. Our DFT code then relaxed all but the semiconductor's middle in r²SCAN (PAW, 480 eV). A barrier joins r²SCAN's Fermi level to the bulk's HSE06 band edges through the electrostatic potential in that middle, with spin–orbit coupling in the valence edge. It and the interface energy are means of the cell's two interfaces. The interface energy is against the bulk semiconductor and the strained contact, whose strain energy is the learned potential's, at the chemical potentials given, which are in the middle of any range that is left free, and against the pure element for any added atoms. That with no reservoir has each cell at the potentials that favour it least, of those that the two crystals allow. A relaxation has settled once its forces are under 0.12 eV/Å and the next step promises under 0.03 eV, or once they are under 0.35 eV/Å and two steps have gained under 0.03 eV.", "check_against_measurements": {"summary": "This method failed its comparison with measurements on such contacts. Against published electron barriers of 13 contacts on GaN and AlN, it was 1.16 eV off (root mean square), though studies of n-type and p-type layers differ by more than that among themselves. Within one study, the difference between two contacts was 1.00 eV off, which is worse than the 0.42 eV of predicting none. AlGaN₂, BN, most compounds and interface energies are unchecked. That comparison came before the search was made to favour stoichiometric faces, and a rerun of most of its cases was still worse than predicting none. The calculated gaps of GaN and AlN are 3.15 and 5.61 eV, against a measured 3.43 (Liu et al., MRS Proceedings) and 6.02 (Physical Review B 82, 075208, 2010). So these values are this method's, and aren't known to be a real contact's.", "properties": {}}, "notes": ["every interface is clean and at 0 K; the search lets the outer 3 to 4 Å of each crystal mix, which for a reactive metal can take up most or all of the contact, as that may be only 11 Å thick", "the search is short and can miss the lowest arrangement, and the barriers have no image lowering or band bending", "the k-mesh is shifted to leave out the zone's centre, so states at a band's very edge aren't sampled; a negative barrier means that the Fermi level lies in the band, and its size is rough", "VASP supplied the band edges' small steps from the k-mesh to the true extrema, and the spin–orbit shift", "in choosing the cells, any more or less N than a stoichiometric face has was priced at whichever end of the semiconductor's range of chemical potentials favours it least"], "caution": "Some of these results are doubtful; see the notes after them.", "electron_barrier_eV": 0.8, "hole_barrier_eV": 2.35, "hse06_band_gap_eV": 3.15, "interface_energy_J_per_m2": -0.53, "interface_energy_with_no_reservoir_J_per_m2": 0.27, "values_are": "means over the cells", "cells_without_a_result": 0, "barrier_standard_error_eV": 0.27, "barrier_standard_error_is": "from the 0.27 eV by which such a contact's cells usually scatter", "chemical_potentials_against_the_elements_eV": {"Ga": -0.65, "N": -0.65, "Cu": -0.24, "Al": -0.24}, "cells": [{"contact_face": "(110)", "contact_strains_percent": [-2.3, -6.9], "area_angstrom2": 33.1, "formula": "Al19Cu16Ga32N36", "electron_barrier_eV": 0.8, "hole_barrier_eV": 2.35, "interface_energy_J_per_m2": -0.53, "rough_electron_barriers_at_the_semiconductors_upper_and_lower_faces_from_the_field_in_its_middle_eV": [0.73, 0.87], "k_mesh": [6, 6, 1], "largest_force_eV_per_angstrom": 0.092, "relaxation_settled": true, "thickest_mixed_layer_angstrom": 1.8, "contact_atoms": 35, "contact_atoms_over_3.6_angstrom_from_the_semiconductors": 19, "structure_from_the_learned_potential": {"lattice_angstrom": [[3.188, 5.194, 0.0], [-3.188, 5.194, 0.0], [0.84, -2.803, 37.276]], "species": ["Al", "Cu", "Cu", "Al", "Cu", "Cu", "Al", "Cu", "Al", "N", "Al", "N", "Ga", "Ga", "N", "N", "N", "Ga", "Ga", "N", "N", "Ga", "Ga", "Ga", "N", "Ga", "N", "N", "N", "Ga", "Ga", "Ga", "N", "Ga", "N", "Ga", "N", "Ga", "N", "Ga", "N", "Ga", "N", "Ga", "N", "Ga", "N", "Ga", "N", "Ga", "N", "Ga", "N", "Ga", "N", "Ga", "N", "Ga", "N", "Ga", "N", "Ga", "N", "Ga", "Ga", "N", "N", "Ga", "N", "Ga", "N", "Ga", "Ga", "N", "N", "Al", "N", "Al", "N", "N", "Al", "Al", "Cu", "Al", "Cu", "Cu", "Cu", "Al", "Cu", "Al", "Al", "Al", "Cu", "Al", "Cu", "Cu", "Cu", "Al", "Cu", "Al", "Al", "Al", "Cu"], "cartesian_positions_angstrom": [[-0.798, 2.93, -16.44], [1.456, 3.439, -16.211], [0.498, 9.516, -15.918], [1.788, 5.77, -15.334], [-0.463, 5.199, -15.318], [0.758, 1.339, -14.969], [-0.296, 7.684, -14.469], [0.014, 3.222, -13.866], [0.033, 10.374, -12.831], [-0.002, 8.457, -12.8], [-0.013, 5.309, -12.793], [1.62, 5.814, -11.975], [-1.505, 2.619, -11.978], [1.502, 2.605, -11.946], [-1.609, 5.816, -11.921], [-1.582, 3.219, -10.123], [1.577, 3.231, -10.116], [1.596, 5.187, -10.096], [-1.593, 5.173, -10.071], [0.004, 5.826, -9.194], [-0.002, 0.626, -9.189], [-0.001, 7.78, -9.202], [-0.002, 2.582, -9.175], [0.002, 5.189, -7.34], [-0.001, 8.422, -7.368], [-0.002, 10.379, -7.338], [-0.001, 3.232, -7.353], [-1.595, 5.829, -6.437], [1.594, 5.83, -6.434], [-1.593, 7.785, -6.434], [1.593, 7.786, -6.433], [1.594, 5.194, -4.588], [1.595, 3.238, -4.602], [-1.594, 5.194, -4.59], [-1.596, 3.239, -4.602], [0.0, 2.599, -3.682], [0.0, 0.642, -3.682], [0.0, 7.792, -3.682], [0.0, 5.836, -3.682], [0.0, 0.002, -1.841], [0.0, 8.433, -1.841], [0.0, 5.196, -1.841], [0.0, 3.239, -1.841], [1.594, 2.599, -0.92], [-1.594, 5.836, -0.92], [-1.594, 2.599, -0.92], [1.594, 5.836, -0.92], [-1.594, 5.196, 0.92], [-1.594, 3.239, 0.92], [1.594, 5.196, 0.92], [1.594, 3.239, 0.92], [0.0, 7.792, 1.841], [0.0, 5.836, 1.841], [0.0, 2.599, 1.841], [0.0, 0.642, 1.841], [0.0, 5.196, 3.682], [0.0, 3.239, 3.682], [0.0, 0.002, 3.682], [0.0, 8.433, 3.682], [-1.595, 2.592, 4.577], [1.596, 5.83, 4.615], [1.594, 2.604, 4.591], [-1.594, 5.843, 4.598], [-1.589, 5.199, 6.416], [1.602, 5.191, 6.449], [-1.604, 3.242, 6.418], [1.587, 3.237, 6.458], [-0.03, 2.593, 7.325], [-0.004, 5.837, 7.362], [0.011, 7.796, 7.336], [0.022, 0.635, 7.374], [-0.048, 5.189, 9.18], [-3.096, 5.198, 9.21], [-0.101, 3.22, 9.2], [0.031, 8.426, 9.228], [1.546, 2.697, 9.911], [1.628, 5.785, 10.039], [1.553, 7.696, 10.111], [-1.548, 6.002, 10.158], [1.342, 3.184, 11.704], [1.54, 5.16, 11.779], [-1.227, 6.418, 12.018], [1.035, 7.39, 12.687], [-0.063, 3.112, 12.966], [-0.865, 8.792, 13.452], [-1.923, 4.584, 13.561], [0.24, 5.451, 13.971], [2.544, 5.944, 14.288], [-1.698, 6.829, 14.688], [0.633, 7.88, 15.134], [1.212, 3.774, 15.589], [-1.261, 4.889, 16.057], [1.039, 5.903, 16.55], [-0.002, 1.601, 16.908], [-0.918, 7.331, 17.165], [1.281, 8.227, 17.524], [0.286, 3.926, 17.923], [2.563, 4.437, 18.181], [-1.682, 5.352, 18.531], [0.606, 6.378, 19.0], [1.277, 2.266, 19.51], [-1.224, 3.377, 19.922], [1.075, 4.414, 20.4]]}, "structure_relaxed_in_r2scan": {"lattice_angstrom": [[3.188, 5.194, 0.0], [-3.188, 5.194, 0.0], [0.893, -2.775, 37.329]], "species": ["Al", "Cu", "Cu", "Al", "Cu", "Cu", "Al", "Cu", "Al", "N", "Al", "N", "Ga", "Ga", "N", "N", "N", "Ga", "Ga", "N", "N", "Ga", "Ga", "Ga", "N", "Ga", "N", "N", "N", "Ga", "Ga", "Ga", "N", "Ga", "N", "Ga", "N", "Ga", "N", "Ga", "N", "Ga", "N", "Ga", "N", "Ga", "N", "Ga", "N", "Ga", "N", "Ga", "N", "Ga", "N", "Ga", "N", "Ga", "N", "Ga", "N", "Ga", "N", "Ga", "Ga", "N", "N", "Ga", "N", "Ga", "N", "Ga", "Ga", "N", "N", "Al", "N", "Al", "N", "N", "Al", "Al", "Cu", "Al", "Cu", "Cu", "Cu", "Al", "Cu", "Al", "Al", "Al", "Cu", "Al", "Cu", "Cu", "Cu", "Al", "Cu", "Al", "Al", "Al", "Cu"], "cartesian_positions_angstrom": [[-0.806, 2.923, -16.378], [1.453, 3.442, -16.249], [0.507, 9.542, -15.993], [1.784, 5.748, -15.375], [-0.466, 5.209, -15.299], [0.741, 1.342, -14.956], [-0.299, 7.744, -14.495], [0.042, 3.226, -13.839], [0.041, 10.434, -12.858], [0.01, 8.497, -12.797], [-0.023, 5.361, -12.829], [1.612, 5.84, -11.968], [-1.511, 2.65, -11.988], [1.524, 2.615, -11.967], [-1.596, 5.829, -11.893], [-1.58, 3.23, -10.11], [1.58, 3.244, -10.112], [1.596, 5.203, -10.115], [-1.589, 5.185, -10.076], [0.008, 5.838, -9.179], [-0.002, 0.636, -9.178], [-0.001, 7.789, -9.213], [0.002, 2.592, -9.183], [0.005, 5.194, -7.347], [-0.0, 8.428, -7.361], [-0.002, 10.383, -7.347], [0.001, 3.238, -7.345], [-1.594, 5.833, -6.433], [1.596, 5.835, -6.428], [-1.592, 7.788, -6.438], [1.593, 7.79, -6.438], [1.594, 5.194, -4.596], [1.595, 3.238, -4.596], [-1.594, 5.194, -4.598], [-1.595, 3.239, -4.596], [0.0, 2.599, -3.682], [0.0, 0.642, -3.682], [0.0, 7.792, -3.682], [0.0, 5.836, -3.682], [0.0, 0.002, -1.841], [0.0, 8.433, -1.841], [0.0, 5.196, -1.841], [0.0, 3.239, -1.841], [1.594, 2.599, -0.92], [-1.594, 5.836, -0.92], [-1.594, 2.599, -0.92], [1.594, 5.836, -0.92], [-1.594, 5.196, 0.92], [-1.594, 3.239, 0.92], [1.594, 5.196, 0.92], [1.594, 3.239, 0.92], [0.0, 7.792, 1.841], [0.0, 5.836, 1.841], [0.0, 2.599, 1.841], [0.0, 0.642, 1.841], [0.0, 5.196, 3.682], [0.0, 3.239, 3.682], [0.0, 0.002, 3.682], [0.0, 8.433, 3.682], [-1.596, 2.589, 4.588], [1.596, 5.828, 4.605], [1.593, 2.602, 4.604], [-1.594, 5.841, 4.587], [-1.593, 5.193, 6.418], [1.598, 5.185, 6.455], [-1.609, 3.235, 6.413], [1.581, 3.23, 6.454], [-0.04, 2.585, 7.346], [-0.009, 5.829, 7.346], [0.007, 7.788, 7.354], [0.019, 0.629, 7.354], [-0.057, 5.184, 9.185], [-3.102, 5.187, 9.21], [-0.122, 3.213, 9.193], [0.023, 8.416, 9.211], [1.533, 2.706, 9.919], [1.621, 5.757, 10.007], [1.532, 7.679, 10.164], [-1.559, 6.006, 10.137], [1.331, 3.2, 11.703], [1.534, 5.177, 11.774], [-1.255, 6.436, 12.03], [1.04, 7.415, 12.65], [-0.049, 3.141, 12.992], [-0.849, 8.812, 13.457], [-1.914, 4.603, 13.575], [0.239, 5.47, 13.98], [2.553, 5.987, 14.235], [-1.695, 6.864, 14.704], [0.672, 7.878, 15.113], [1.266, 3.819, 15.609], [-1.226, 4.916, 16.046], [1.055, 5.935, 16.588], [0.026, 1.607, 16.896], [-0.892, 7.385, 17.184], [1.303, 8.269, 17.516], [0.305, 3.942, 17.942], [2.583, 4.473, 18.267], [-1.647, 5.391, 18.502], [0.632, 6.426, 19.017], [1.243, 2.275, 19.542], [-1.214, 3.457, 19.95], [1.133, 4.45, 20.419]]}}], "notes_on_the_results": {"notes": ["in cell 1 one or more of the contact's atoms have at least four N neighbours, as in their nitride, which the mixed layer's thickness can miss; the barrier is that of this reacted interface", "in cell 1 the two interfaces together hold much more N than the semiconductor's formula gives, as the search could add and remove atoms; a real contact with less N to draw on could have another barrier", "in its cell the two crystals have mixed, so the interface isn't abrupt: the barrier there is that of the mixed layer found, and not of the contact's own crystal and face, and the interface energy includes the heat of that reaction, as far as this thin cell and short search let it go", "the search could add or remove atoms at the chemical potentials given, as if from a reservoir, and the interface energy includes what that gained; had the two crystals been their only source, with pure elements left over, the same cells would give 0.27 J/m², or less if those elements reacted in turn"]}, "run_times": ["structure search with the learned potential PET-MAD (103 atoms): 816 s on 16 vCPUs (AMD EPYC).", "r²SCAN relaxation in our DFT code (103 atoms): 317 s on 16 vCPUs (AMD EPYC).", "r²SCAN single point in our DFT code (103 atoms): 438 s on 16 vCPUs (AMD EPYC)."]}